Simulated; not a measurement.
{"formula": "MgV2O4", "space_group": "P-1", "property": "refractive index and optical absorption", "method": {"name": "r²SCAN+U by independent particles, moved to HSE06's gap, without excitons, local fields, phonons or spin–orbit coupling", "program": "dft", "known_error": "We have no test on magnets, and in our tests on 54 other crystals with direct gaps over 1.2 eV, it missed the refractive index measured below the gap by 3% on average."}, "notes": ["The onsets share the error of HSE06's gap. In our tests on seven magnetic oxides of Ti or V, HSE06's gap was 0.9 to 2.2 eV wider than the measured one.", "The remaining notes are on the crystal's structure and ground state.", "In our tests on oxides, the gap in r²SCAN with a U missed measured ones by 0.5 eV on average, and was about as often too wide as too narrow.", "r²SCAN+U can choose the wrong magnetic order, or give one to a crystal that really has none.", "With a U, an order of the d orbitals can distort a crystal far more than it really does."], "caution": "Some of these results are doubtful; see the notes after them.", "structure": {"cell": {"a": 2.959, "b": 5.135, "c": 5.189, "alpha": 103.39, "beta": 105.72, "gamma": 90.68}, "sites": [["Mg", "1a", 0, 0, 0], ["V", "2i", 0.2359, 0.7339, 0.4615], ["O", "2i", 0.142, 0.3515, 0.2966], ["O", "2i", 0.3748, 0.1062, 0.7409]], "relaxed_in": "r²SCAN+U (U = 1 eV on V)", "starting_structure": "a calculated one from the Materials Project"}, "values": {"refractive_index_at_long_wavelengths": 2.06, "electronic_permittivity": 4.25, "refractive_index_at_589_nm": 2.16, "refractive_index_at_589_nm_by_polarisation": {"nearly perpendicular to the ab plane": 1.93, "at 28° from a": 2.11, "at 27° from b": 2.4}, "birefringence_at_long_wavelengths": 0.336, "birefringence_at_589_nm": 0.465, "abbe_number": null, "onset_of_direct_absorption_at_1_per_μm_eV": 2.84, "onset_above_band_gap_eV": 0.32, "onset_of_direct_absorption_at_10_per_μm_eV": 3.02, "direct_absorption_at_589_nm_per_μm": 0, "efficiency_of_an_ideal_solar_cell_0.5_μm_thick_by_direct_absorption_percent": 5.7}, "ground_state": {"method": "r²SCAN+U", "program": "dft", "energy_above_hull_meV_per_atom": 57, "magnetic_order": "antiferromagnetic"}, "notes_on_the_results": {"notes": ["Every transition is moved up by 1.50 eV, which makes the least direct gap 2.81 eV, as in HSE06. The band gap in HSE06 is 2.52 eV, and without phonons nothing is absorbed between the two.", "The transition across r²SCAN+U's least direct gap is forbidden or nearly so: its Kane energy 2|p|²/m is under 0.01 eV. No transition at that point up to 3.0 eV higher has a mean Kane energy of 1 eV.", "Some polarisation reaches 1 per μm at 2.82 eV, and at 3.06 eV all of them do, a spread of 0.23 eV. The first polarisation lies at 37° from c and the last at 47° from a, 66° apart.", "Up to 10 eV, the mean ε₂, smoothed by 0.1 eV, has peaks of 2.7 at 3.1 eV, 0.96 at 4.5 eV, 2.6 at 5.8 eV and 7.5 at 9.0 eV.", "The mean index rises by 0.1142 from 656 to 486 nm, for an Abbe number of 10.1, which doesn't count, since with phonons the crystal would absorb some of that light across its indirect gap.", "Sunlight (AM1.5G) offers 5.9 mA/cm² above the band gap of 2.52 eV, of which a film 500 nm thick on a mirror, with no reflection at its front, absorbs 2.8 by direct transitions. With only the radiative loss of a perfect absorber with that gap, a film's efficiency would be 5.7%. That is as uncertain as the absorption near the edge.", "The shift exceeds the gap that it corrects, so the strength of the absorption near the edge is uncertain. Where that absorption is strong, the index is uncertain too, even at long wavelengths. In a magnet one shift for all transitions is crude, and those within an ion's own shell, which colour many such crystals, are missing.", "The remaining notes are on the crystal's structure and ground state.", "The crystal's relaxation began in space group C2/m with 7 atoms in the primitive cell, and didn't keep that symmetry.", "The crystal lies 57 meV per atom above another structure of this formula, one from the Materials Project in space group I4_1/a."]}, "run_times": {"this_property": ["HSE06 single point with band energies (14 atoms, 48 k-points, bands at 6 k-points, spin-polarised): 31 s on 16 vCPUs (AMD EPYC).", "r²SCAN+U single point with independent-particle optics (14 atoms, 288 k-points, 116 bands, k·p interpolation between the k-points, spin-polarised): 82 s on 16 vCPUs (AMD EPYC).", "r²SCAN+U single point with independent-particle optics (14 atoms, 288 k-points, 1 k-point for the optics, 38 empty bands, spin-polarised): 59 s on 16 vCPUs (AMD EPYC).", "Together these used 46 vCPU-minutes."]}}